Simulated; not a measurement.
{"formula": "Li6MgSn2", "space_group": "Pnnm", "property": "relaxed structure and formation energy", "method": {"name": "r²SCAN", "program": "dft", "known_error": "On alloys and other crystals with few anions or none in our tests, it missed measured formation enthalpies by 0.05 eV per atom and volumes by 1.5% on average. Its competing phases and elements may have used any of our builds. Put on one zero, their energies agreed within 0.13 meV per atom in nine of ten, but about one magnetic run in fifty ended in another state."}, "notes": ["A learned potential took the relaxation's first steps, and DFT finished it. No distortion of lower symmetry was looked for, except any that an order of spins or orbitals brings, so the crystal may be unstable against one.", "The values with spin–orbit coupling rest on a further run, with no atom moved. All the others leave it out.", "The hull is built from a list of measured and predicted phases of these elements, in the same method. Most of those were relaxed by a learned potential and then loosely by DFT, which in a few left the potential's cell as it was.", "The states at the Fermi level are averaged over about 0.1 eV.", "A label such as Li1 counts that element's sites, in the structure's order.", "The formation energy is relative to bcc Li, hcp Mg and grey Sn.", "Our list of phases has no other structure of this formula, so none was compared.", "r²SCAN puts grey tin, the reference for Sn, about 0.1 eV per atom too far below white tin, the metal (against the real difference in Mehl et al., arXiv:2010.07168). So a metal's formation energy can be about 0.1 eV too high for each Sn atom, as our fit to measured intermetallics also finds, with a wide scatter. That changes its energy above the hull only where elemental Sn is a competing phase."], "values": {"formation_energy_eV_per_atom": -0.374, "energy_above_hull_meV_per_atom": 38, "cohesive_energy_eV_per_atom": 2.34, "band_gap_eV": 0.0, "states_at_fermi_level_per_eV_per_atom": 0.11, "unenhanced_sommerfeld_coefficient_mJ_per_K2_per_mol_of_atoms": 0.27, "density_g_per_cm3": 3.13, "volume_Å3_per_atom": 17.87, "magnetic_order": "none", "formation_energy_with_spin_orbit_eV_per_atom": -0.374, "band_gap_with_spin_orbit_eV": 0.0, "states_at_fermi_level_with_spin_orbit_per_eV_per_atom": 0.12, "dimensions_of_bonding": 3, "is_polar": false, "nearest_neighbours_Å": {"Li–Li": 2.66, "Li–Mg": 2.74, "Li–Sn": 2.79}, "neighbours": {"Li1": "1 Mg at 2.74 Å, 6 Li at 2.75 to 3.25 Å and 3 Sn (1 at 2.79 and 2 at 2.83 Å)", "Li2": "6 Li at 2.66 to 3.25 Å, 4 Sn (1 at 2.86, 1 at 2.95 and 2 at 3.00 Å) and 2 Mg at 2.94 Å", "Li3": "6 Li at 2.66 to 3.06 Å, 1 Mg at 2.87 Å and 4 Sn (1 at 2.88, 2 at 3.08 and 1 at 3.10 Å)", "Mg": "8 Li (2 at 2.74, 2 at 2.87 and 4 at 2.94 Å) and 4 Sn at 3.25 Å [2 more Sn at 3.68 Å]", "Sn": "11 Li at 2.79 to 3.10 Å and 2 Mg at 3.25 Å [1 more Mg at 3.68 Å]"}, "lowest_mixture_of_other_formulas": [{"formula": "Li14MgSn4", "space_group": "I-42d", "share_of_atoms": 0.633, "formation_energy_eV_per_atom": -0.415, "structure_is_by_analogy": true}, {"formula": "Li9Mg3Sn4", "space_group": "P-42m", "share_of_atoms": 0.356, "formation_energy_eV_per_atom": -0.419, "structure_is_from": "our own calculations"}, {"formula": "Mg", "share_of_atoms": 0.011}], "energy_above_that_mixture_meV_per_atom": 38}, "structure": {"cell": {"a": 8.278, "b": 8.378, "c": 4.638}, "sites": [["Li", "4g", 0.0153, 0.3269, 0], ["Li", "4g", 0.3149, 0.6129, 0], ["Li", "4g", 0.3391, 0.9291, 0], ["Mg", "2a", 0, 0, 0], ["Sn", "4g", 0.3475, 0.2732, 0]], "relaxed_in": "r²SCAN", "before_relaxation": {"source": "a calculated one from the Alexandria database", "space_group": "Pnnm", "cell": {"a": 8.301, "b": 8.411, "c": 4.631}, "sites": [["Li", "4g", 0.0153, 0.3281, 0], ["Li", "4g", 0.3145, 0.612, 0], ["Li", "4g", 0.3397, 0.929, 0], ["Mg", "2a", 0, 0, 0], ["Sn", "4g", 0.347, 0.273, 0]]}}, "notes_on_the_results": {"notes": ["The relaxed crystal is itself among the listed phases, one from Alexandria.", "No moments survive from a start with parallel spins.", "Its electrons could fill whole bands, but these overlap the next by at least 1.23 eV."]}, "run_times": {"relaxation_and_ground_state": ["The learned potential PET-MAD, first guess at the structure, which DFT may not use (18 atoms): 27 s on 4 vCPUs (AMD EPYC).", "r²SCAN single point, 4 runs (18 atoms): from 8 s (108 k-points, light settings) to 44 s (108 k-points, spin-polarised, light settings) on 4 vCPUs, summing to 95 s.", "r²SCAN relaxation (18 atoms, 128 k-points, 4 steps): 18 s on 4 vCPUs (AMD EPYC 9R45).", "r²SCAN single point with band energies (18 atoms, 160 k-points, bands at 145 k-points): 39 s on 4 vCPUs (Intel Xeon 6975P-C).", "r²SCAN single point with density of states (18 atoms, 72 k-points, 576-point k-mesh for the density of states): 29 s on 4 vCPUs (Intel Xeon 6975P-C).", "r²SCAN+SOC single point with density of states (18 atoms, 72 k-points, 576-point k-mesh for the density of states): 25 s on 16 vCPUs (AMD EPYC).", "Together these used 21 vCPU-minutes."]}}